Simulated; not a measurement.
{"formula": "NiRhO2", "space_group": "R-3m", "property": "orbital make-up of the electronic states", "method": {"name": "r²SCAN+U (U = 2.4 eV on Ni), with Löwdin's projections of the states", "program": "our DFT code", "known_error": "In our tests on eleven compounds of Cr to Ni, VASP's U, which acts on other orbitals than our DFT code's, gave the d states 1 to 9 points more of the valence edge, in one made the lowest empty state another band's, and moved the d states' centre up by up to 0.4 eV and the anion's p down by up to 0.6 in the five where those were compared, while another choice of orbitals often changes a share by 10 to 60% of itself."}, "notes": ["Our DFT code projects the states on free atoms' orbitals, made orthogonal by Löwdin's method, and our own script averages over energy, so counts and shares are approximate.", "A shell's centre is the mean energy of the middle 80% of its filled states, over all its element's atoms, and its marks are the means around their 10% and 90% points. Its count includes its share of the bonds, so a formally empty shell has one too.", "What a shell has below the lowest energy that is counted, as in the 2s bands of N, O and F, is left out, so its count can be short.", "Energies are from the Fermi level, and states are counted down to −12 eV. A shell may have gaps between its marks, so its centre is a mean and needn't be a level. Weight in a distant band can pull a mark far out, and the centre too.", "The U lowers the filled states of the shell that it acts on and raises the empty ones, so these figures depend on its size.", "Densities of states are of both spins, and are converged to about 5%, except beside narrow peaks and in dips. Those at the Fermi level are averaged over about 0.1 eV, so beside a steep edge they take in its tail.", "The rest of the states lies in shells that aren't named, such as most elements' outer s, or in no orbital, as between the atoms. Most metals' empty p shells aren't projected on, so their neighbours' counts and shares take in part of that weight.", "The remaining notes are on the crystal's structure and ground state.", "r²SCAN+U can choose the wrong magnetic order, or give one to a crystal that really has none."], "caution": "The crystal's structure or ground state is in some doubt; see the notes after the results.", "structure": {"cell": {"a": 2.883, "c": 17.864}, "sites": [["Ni", "3a", 0, 0, 0], ["Rh", "3b", 0, 0, 0.5], ["O", "6c", 0, 0, 0.3935]], "relaxed_in": "r²SCAN+U (U = 2.4 eV on Ni)", "starting_structure": "a calculated one from the Alexandria database"}, "values": {"filled_shells": {"Ni 3d": {"electrons_per_atom": 8.2, "centre_eV": -3.36, "lower_mark_eV": -6.4, "upper_mark_eV": -1.6}, "Rh 4d": {"electrons_per_atom": 7.7, "centre_eV": -2.5, "lower_mark_eV": -5.7, "upper_mark_eV": -0.6}, "O 2p": {"electrons_per_atom": 5.0, "centre_eV": -4.51, "lower_mark_eV": -7.1, "upper_mark_eV": -1.2}}, "states_at_the_fermi_level_per_eV_per_atom": 0.38, "mean_states_per_eV_per_atom_in_ranges_from_the_fermi_level": {"−1.5 to 0 eV": 0.78, "−0.3 to 0 eV": 0.49, "0 to 0.3 eV": 0.33, "0 to 1.5 eV": 0.36}, "shares_at_the_fermi_level_percent": {"Rh 4d": 59, "O 2p": 26, "Ni 3d": 8, "the rest": 7}, "states_at_the_fermi_level_per_eV_per_atom_of_its_element": {"Ni 3d": 0.12, "Rh 4d": 0.9, "O 2p": 0.2}}, "ground_state": {"method": "r²SCAN+U", "program": "our DFT code", "energy_above_hull_meV_per_atom": 135, "magnetic_order": "ferrimagnetic"}, "notes_on_the_results": {"notes": ["Within 1.5 eV of the Fermi level the density of states, per eV and atom and averaged over about 0.1 eV, is highest (1.13) at −1.15 eV. Within 1.5 eV of the Fermi level it is lowest (0.27) at the upper end of that range.", "The remaining notes are on the crystal's structure and ground state.", "The electrons with a U may settle in several states, and this is the lowest that a search found in this cell.", "The crystal comes out as a metal with its U, which suits insulators: a U favours moments, and an order of charges or orbitals that would open a gap can be missed.", "The ground state leaves out spin–orbit coupling, which is strong on Rh, and can change or remove the moments, and with them the order and any gap."]}, "run_times": {"this_property": ["Our DFT code, r²SCAN+U single point with density of states, 2 runs (4 atoms, 26×26×26 k-mesh for the density of states, spin-polarised): 38 s (14×14×14 k-mesh) and 60 s (22×22×22 k-mesh) on 16 vCPUs (AMD EPYC)."]}}